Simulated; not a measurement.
{"formula": "UNi4Zn", "space_group": "F-43m", "property": "magnetic ground state among collinear orders", "method": {"name": "r²SCAN", "program": "dft", "known_error": "On compounds of Ce, Yb and the actinides in our tests, it told rightly whether a magnet has a net moment or is an antiferromagnet in 29 of 41, and gave moments to 30 of 43 that have no magnetic order."}, "notes": ["The moments are spins alone, and a site's is that within a sphere whose radius is about 0.4 of its atom's shortest bond.", "The values with spin–orbit coupling rest on a further run, with no atom moved and the spins started along c. All the others leave it out.", "A partly filled 5f shell has several states in r²SCAN, and a calculation can end in one that is up to 0.1 eV per atom above the lowest, with another gap and another ranking of the magnetic orders. In our tests, r²SCAN's volumes for metals with moments on uranium ran from 4% too small to 7% too large.", "The moments on uranium are the spins alone, without the orbital moment, which opposes the spin and is usually as large or larger. The real moments on uranium, and their order, may be quite different, and in many such metals they vanish.", "The fillings of the 5f orbitals in these states weren't compared, so some of the difference between them may not be a coupling of the spins.", "DFT can miss strong correlation in the 5f bands of uranium, so the real states at the Fermi level may be quite different.", "r²SCAN can give a metal moments that are too large, or that the real one lacks, and can choose the wrong order."], "caution": "Some of these results are doubtful; see the notes after them.", "values": {"magnetic_order": "antiferromagnetic", "kind_of_order_is_decided_in_this_method": true, "net_moment_μB_per_formula_unit": 0.0, "site_moments_μB": {"U": [1.53, -1.53], "Ni": [0.16, -0.16, 0.07, -0.07]}, "with_spin_orbit": {"sizes_of_spin_moments_μB": {"U": 1.16, "Ni": 0.12}}, "without_it_on_the_same_k_points": {"sizes_of_spin_moments_μB": {"U": 1.52, "Ni": 0.14}}, "list_of_orders": [{"order": "spins opposed in 2/3 of the U–U pairs at 4.83 Å and 1/3 at 6.83 Å", "energy_meV_per_magnetic_atom": -33}, {"order": "the ground state's order (spins opposed in half of the U–U pairs at 4.83 Å and all at 6.83 Å)", "energy_meV_per_magnetic_atom": -32}, {"order": "spins opposed in 2/3 of the U–U pairs at 4.83 Å and none at 6.83 Å", "energy_meV_per_magnetic_atom": -15.2}, {"order": "parallel spins", "energy_meV_per_magnetic_atom": 0}]}, "structure": {"cell": {"a": 6.833}, "sites": [["U", "4a", 0, 0, 0], ["Ni", "16e", 0.6238, 0.6238, 0.6238], ["Zn", "4c", 0.25, 0.25, 0.25]], "relaxed_in": "r²SCAN", "starting_structure": "a calculated one from the Materials Project"}, "ground_state": {"method": "r²SCAN", "program": "dft", "energy_above_hull_meV_per_atom": 0}, "notes_on_the_results": {"notes": ["By their coarse meshes of k-points, the list's energies can be several meV off.", "Spins are opposed in half of the U–U pairs at 4.83 Å and in all at 6.83 Å. The spins form alternating (111) layers, 3.9 Å apart.", "This is the lowest state found from five collinear starts. The list's distances and energies, per U, are from rougher runs with fewer k-points, on the structure to which parallel spins first relaxed. With the two compared states relaxed and with the full k-points, this state lies 26 meV per U below parallel spins. The order that is lowest in the list has no final run to set against this one, so the pattern of the opposed spins is in doubt. The list leaves out the state without moments, which lies at +95.", "Parallel spins gain 11.9 meV per U by a distortion that changes the crystal's symmetry, to which an opposed order led, and the comparison allows for that. Much of that gain may come from another filling of the f orbitals, and not from the atoms' moves.", "In its magnetic order, a distortion strains the crystal by up to 0.4% and shifts atoms by up to 0.02 Å, which is averaged out in the structure that is given."]}}